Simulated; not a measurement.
{"formula": "Y2PtAl", "space_group": "P2_1/m", "property": "electric field gradients and quadrupole couplings", "method": {"name": "r²SCAN", "program": "dft", "known_error": "These runs use's own PAW data, which differ from the ground state's."}, "notes": ["The gradients are for atoms at rest. Vzz is the tensor's principal value of largest size. A coupling is the size of eQVzz/h, for the isotope's tabulated quadrupole moment Q (Stone, IAEA, INDC(NDS)-0833, 2021). A site's number counts its element's sites in the structure's order.", "Spin–orbit coupling is left out, which can move the gradients at and beside Pt. In our tests it moved some heavy elements' by next to nothing, and Bi's in Bi₂Se₃ by over half.", "We haven't compared a gradient at Pt with measurement, so the known error doesn't cover it."], "caution": "Some of these results are doubtful; see the notes after them.", "structure": {"cell": {"a": 5.987, "b": 4.435, "c": 7.596, "beta": 111.6}, "sites": [["Y", "2e", 0.1733, 0.25, 0.4116], ["Y", "2e", 0.7363, 0.25, 0.9293], ["Pt", "2e", 0.1716, 0.25, 0.7909], ["Al", "2e", 0.6182, 0.25, 0.2845]], "relaxed_in": "r²SCAN", "starting_structure": "a calculated one from the Alexandria database"}, "values": {"sites": {"Y1": {"Vzz_1e21_V_per_m2": -2.89, "asymmetry": 0.21}, "Y2": {"Vzz_1e21_V_per_m2": 3.54, "asymmetry": 0.32}, "Pt": {"Vzz_1e21_V_per_m2": 32.1, "asymmetry": 0.34, "Vzz_axis": "at 81° to its shortest bond (to Al)"}, "Al": {"Vzz_1e21_V_per_m2": 2.74, "asymmetry": 0.21, "isotope": "27Al", "quadrupole_coupling_size_MHz": 9.72, "highest_NQR_line_MHz": 2.89}}}, "ground_state": {"method": "r²SCAN", "program": "dft", "energy_above_hull_meV_per_atom": 57, "magnetic_order": "none"}, "notes_on_the_results": {"notes": ["By Löwdin's projections in the DFT code, Pt's d orbitals hold 8.97 electrons, and dxy + dx²−y² − (dxz + dyz)/2 − dz² is −0.03, with z along the axis of Vzz. These counts move charge from anions to cations, so they compare only between sites with like neighbours, and to about 0.03 electron. A positive imbalance makes Vzz more positive, but uneven p orbitals, which aren't counted, often outweigh it.", "The gradient at Pt is what is left of large parts that cancel.", "At Y1, Y2 and Al, a coarser mesh of k-points may change the gradient by up to a quarter, or by 0.04 × 10²¹ V/m² where it is small."]}, "run_times": {"this_property": ["r²SCAN single point with electric field gradients (8 atoms, 2,112 k-points): 76 s on 16 vCPUs (Intel Xeon).", "r²SCAN single point with electric field gradients on a coarser k-mesh as a check (8 atoms, 980 k-points): 52 s on 4 vCPUs (Intel Xeon).", "r²SCAN single point (8 atoms, 490 k-points): 11 s on 16 vCPUs (AMD EPYC).", "Together these used 27 vCPU-minutes."]}}